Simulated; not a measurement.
{"formula": "BaSc4Zn5", "space_group": "P4/mmm", "property": "orbital make-up of the electronic states", "method": {"name": "r²SCAN, with Löwdin's projections of the states", "program": "our DFT code", "known_error": "In our tests on 61 crystals, our DFT code and VASP agreed within 0.05 eV on a centre and 1 point on a share nine times in ten, but another choice of orbitals often changes a share by 10 to 60% of itself, and typically moves a centre by 0.1 eV, or by 0.3 for an early metal's d and 0.7 for a metal's p."}, "notes": ["Our DFT code projects the states on free atoms' orbitals, made orthogonal by Löwdin's method, and our own script averages over energy, so counts and shares are approximate.", "A shell's centre is the mean energy of the middle 80% of its filled states, over all its element's atoms, and its marks are the means around their 10% and 90% points. Its count includes its share of the bonds, so a formally empty shell has one too.", "In our tests against measurement (in arXiv:1505.05245 and arXiv:2007.11150), r²SCAN put the d states of Zn and Cd 1.6 to 3.2 eV too high.", "Energies are from the Fermi level, and states are counted down to −17 eV. A shell may have gaps between its marks, so its centre is a mean and needn't be a level. Weight in a distant band can pull a mark far out, and the centre too.", "Densities of states are of both spins, and are converged to about 5%, except beside narrow peaks and in dips. Those at the Fermi level are averaged over about 0.1 eV, so beside a steep edge they take in its tail.", "The rest of the states lies in shells that aren't named, such as most elements' outer s, or in no orbital, as between the atoms. Most metals' empty p shells aren't projected on, so their neighbours' counts and shares take in part of that weight.", "The empty d shell of Ba is projected on for the shares, and not for the counts.", "The d shells of Ba and Sc are wide enough to take in part of the neighbours' states, so their weight in the filled states and at the Fermi level can be too high.", "These states are calculated without spin–orbit coupling, which would split Ba 5p."], "structure": {"cell": {"a": 3.42, "c": 17.635}, "sites": [["Ba", "1a", 0, 0, 0], ["Sc", "2g", 0, 0, 0.2234], ["Sc", "2g", 0, 0, 0.408], ["Zn", "1d", 0.5, 0.5, 0.5], ["Zn", "2h", 0.5, 0.5, 0.1407], ["Zn", "2h", 0.5, 0.5, 0.3149]], "relaxed_in": "r²SCAN", "starting_structure": "a guess, made by putting other elements into a structure that a learned potential had relaxed, and scaling its cell"}, "values": {"filled_shells": {"Ba 5p": {"electrons_per_atom": 6.0, "centre_eV": -14.13, "lower_mark_eV": -15.2, "upper_mark_eV": -13.3}, "Sc 3d": {"electrons_per_atom": 2.2, "centre_eV": -1.51, "lower_mark_eV": -4.6, "upper_mark_eV": -0.2}, "Zn 3d": {"electrons_per_atom": 9.9, "centre_eV": -7.21, "lower_mark_eV": -7.4, "upper_mark_eV": -7.0}}, "states_at_the_fermi_level_per_eV_per_atom": 0.7, "mean_states_per_eV_per_atom_in_ranges_from_the_fermi_level": {"−1.5 to 0 eV": 0.69, "−0.3 to 0 eV": 0.69, "0 to 0.3 eV": 0.79, "0 to 1.5 eV": 0.85}, "shares_at_the_fermi_level_percent": {"Sc 3d": 66, "Ba 5d": 9, "Zn 3d": 1, "the rest": 24}, "states_at_the_fermi_level_per_eV_per_atom_of_its_element": {"Ba 5d": 0.61, "Sc 3d": 1.16, "Zn 3d": 0.016}}, "ground_state": {"method": "r²SCAN", "program": "our DFT code", "energy_above_hull_meV_per_atom": 55, "magnetic_order": "none"}, "notes_on_the_results": {"notes": ["Within 1.5 eV of the Fermi level the density of states, per eV and atom and averaged over about 0.1 eV, is highest (1.44) at +1.35 eV. Within 1.5 eV of the Fermi level it is lowest (0.49) at +0.70 eV."]}, "run_times": {"this_property": ["Our DFT code, r²SCAN single point with density of states, 2 runs (10 atoms, 300 k-points, 1,444-point k-mesh for the density of states): 12 to 34 s each on 16 vCPUs.", "Of these, the runs added for the analysis of the shells (methods run: r²SCAN) used 9.1 vCPU-minutes.", "Of these, the runs added for the analysis of the Fermi level (methods run: r²SCAN) used 3.2 vCPU-minutes.", "A calculation may also rest on runs that weren't added for it."]}}